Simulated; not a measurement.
{"molecule": "NSi2H6", "what": "The cross section and rate for the ionisation of disilylaminyl radical by electrons, with its polarisability, in the gas", "formula": "H6NSi2", "smiles": "[SiH3][N][SiH3]", "about": "Each species is calculated as one molecule in vacuum, in its lowest form found. Molecules are chosen to fill series, and some have never been made.", "method": {"structure": "The lowest form found of the neutral, a doublet, from starts that the learned potential OrbMol-v2 proposed. It was relaxed in ωB97X-D3(BJ), in PySCF.", "cross_section": "The binary-encounter-Bethe (BEB) model of Kim and Rudd (Phys. Rev. A 50, 3954), a formula with no fitted constant, on the binding and kinetic energies of Hartree–Fock orbitals from PySCF 2.15.1. Those are in def2-TZVP. The level with the largest share (98%) of the orbital that ωB97X-D3(BJ)'s ion lacks is moved to ωB97M-V's vertical ionisation energy, as is any that lies above that, and the others keep Hartree–Fock's energies, which are often too deep. The rates depend strongly on those levels, so they're rougher than the peak. It's the total over all the ions that a collision gives, but leaves out excitation followed by autoionisation. Orbitals of like energies are listed together. Atoms beyond Ne have that basis uncontracted, and SBKJC core potentials, after Huo and Kim (Chem. Phys. Lett. 319, 576). Ionisation from those cores is left out.", "on_G₀W₀'s_levels": "The same sum, on ωB97X-D3(BJ)'s orbitals in that basis, with their binding energies from PySCF's G₀W₀ (density-fitted, by analytic continuation), and with no level moved. Each estimates a band of the photoelectron spectrum, without spin–orbit coupling, though beyond about 20 eV a real band often breaks up into satellites. Levels that DFT puts deeper than 40 eV only keep DFT's energies, and are marked so. A level's make-up is Löwdin's, in the free atoms' orbitals. Each spin has levels of its own, which only roughly stand for the ion's multiplets.", "dipole_and_polarisability": "ωB97M-V without its VV10 term, in PySCF, with all electrons in x2c-TZVPPall and diffuse functions. The polarisability is the electronic part alone, from the dipole in small static fields."}, "checks_against_measurements": ["On 13 measured peak cross sections of main-group molecules (etchants, CO2 and halides of Si, Ga, Ge and Sn), BEB on Hartree–Fock's levels is off by a mean of 1.54 Å² (20.6%), and it misses the limits that were set beforehand (20% in values, 50% in their differences, and 85% of those with the right sign). Its mean signed error is -9.8%, and its largest is 3.71 Å². Its differences between related molecules are 38% off, and 10 of the 11 that are clearly not zero have the right sign. On those 13, BEB on G₀W₀'s levels is off by 22.7%, and misses the limits too. On 7 more (alcohols, oxides of nitrogen and C2H2), which are too few to judge, the two are off by 12.5% and 20.6%, or 16.1% and 19.5% with a rough value for SiMe4.", "The rates, and the cross sections away from the peak, aren't checked.", "On 240 measured photoelectron bands up to 20 eV, of 50 small closed-shell molecules with no metal (matched in order), G₀W₀ is off by a mean of 0.24 eV (1.6%) and at most 1.0 eV, which passes the limit of 3% that was set beforehand. On 58 measured first bands of closed shells, many with heavy atoms, G₀W₀ is off by a mean of 0.15 eV (1.3%) and at most 0.5 eV, which passes the limit of 3% that was set beforehand. Radicals' aren't checked.", "On 16 measured polarisabilities (of hydrides, halides, three metallocenes and OsO4), ωB97M-V is off by a mean of 0.31 Å³ (3.6%), which passes the limit of 6% that was set beforehand, as do its trends. It had no case like this one, so this counts as unchecked."], "vertical_ionisation_energy_eV": {"ωB97M-V": 9.82, "PBE0-D3(BJ)": 9.59, "r²SCAN-D4": 9.48, "B2GP-PLYP-D3(BJ)": 9.82, "CCSD(T)": 9.9}, "Hartree–Fock_orbitals_[binding_eV,kinetic_eV,electrons]": [[11.0, 34.6, 1, "moved to the ionisation energy"], [11.8, 32.7, 1], [12.3, 28.0, 1], [13.0, 17.2, 2], [13.2, 14.8, 1], [13.5, 14.5, 2], [14.3, 18.5, 1], [14.4, 28.5, 1], [14.6, 22.1, 1], [15.0, 30.0, 1], [15.8, 30.5, 1], [18.1, 15.9, 1], [18.5, 14.3, 1], [20.3, 14.7, 1], [20.5, 16.3, 1], [28.0, 44.5, 1], [31.2, 50.5, 1], [423.5, 602.0, 2]], "BEB_cross_section_Å²": {"10 eV": 0.0117, "12 eV": 0.157, "15 eV": 1.07, "20 eV": 3.48, "30 eV": 6.93, "50 eV": 9.38, "70 eV": 9.72, "100 eV": 9.25, "200 eV": 7.07, "500 eV": 4.02, "1000 eV": 2.4}, "its_peak": {"eV": 68, "Å²": 9.73}, "BEB_rate_coefficient_for_Maxwellian_electrons_m³_per_s": {"kT = 2 eV": {"value": 1.6e-16, "with_the_methods'_highest_and_lowest_ionisation_energies": [1.6e-16, 1.8e-16]}, "kT = 3 eV": {"value": 1.6e-15, "with_the_methods'_highest_and_lowest_ionisation_energies": [1.6e-15, 1.7e-15]}, "kT = 5 eV": {"value": 1.2e-14, "with_the_methods'_highest_and_lowest_ionisation_energies": [1.2e-14, 1.2e-14]}, "kT = 10 eV": {"value": 6.7e-14, "with_the_methods'_highest_and_lowest_ionisation_energies": [6.7e-14, 6.8e-14]}}, "on_G₀W₀'s_levels": {"G₀W₀_levels_[binding_eV,kinetic_eV,electrons,make-up]": [[10.2, 36.2, 1, "66% N 2p, 27% H 1s"], [10.8, 35.9, 1, "62% N 2p, 30% H 1s"], [11.2, 34.1, 1, "52% N 2p, 39% H 1s"], [12.5, 17.9, 2, "57% H 1s, 34% Si 3p"], [12.7, 14.9, 1, "58% H 1s, 38% Si 3p"], [13.1, 14.7, 2, "55% H 1s, 38% Si 3p"], [13.5, 18.4, 1, "38% H 1s, 37% Si 3p"], [13.5, 28.5, 1, "43% N 2p, 26% Si 3p"], [13.7, 19.6, 1, "36% Si 3p, 35% H 1s"], [13.9, 30.6, 1, "47% N 2p, 24% Si 3p"], [14.2, 24.2, 1, "41% N 2p, 30% Si 3p"], [17.1, 16.2, 2, "46% H 1s, 33% Si 3s"], [18.8, 14.5, 2, "42% Si 3s, 30% H 1s"], [24.7, 45.3, 1, "63% N 2s"], [26.1, 49.1, 1, "67% N 2s"], [392.5, 601.4, 2, "100% N 1s", "DFT's"]], "BEB_cross_section_Å²": {"12 eV": 0.209, "15 eV": 1.47, "20 eV": 4.21, "30 eV": 7.91, "50 eV": 10.4, "70 eV": 10.7, "100 eV": 10.1, "200 eV": 7.65, "500 eV": 4.32, "1000 eV": 2.58}, "its_peak": {"eV": 65, "Å²": 10.7}, "BEB_rate_coefficient_for_Maxwellian_electrons_m³_per_s": {"kT = 2 eV": 2e-16, "kT = 3 eV": 2e-15, "kT = 5 eV": 1.4e-14, "kT = 10 eV": 7.7e-14}, "agreement": "Its first level, at 10.23 eV, is 4% above ωB97M-V's vertical ionisation energy. Its peak is 10% above that on Hartree–Fock's levels, and its rate at kT = 3 eV is 24% above theirs."}, "in_ωB97M-V": {"dipole_moment_D": 0.69, "mean_polarisability_Å³": 9.55}, "atoms_in_ωB97X-D3(BJ)_Å": "Si 0.000 0.000 0.000; N -1.394 0.041 1.021; Si -3.004 0.614 0.764; H -0.318 -0.045 -1.452; H 0.834 -1.175 0.345; H 0.742 1.252 0.299; H -3.461 0.477 -0.645; H -2.969 2.054 1.130; H -3.949 -0.107 1.648", "run_times": ["ωB97X-D3(BJ) relaxations of a neutral species, with its vibrations, and its single points in four functionals and with spin–orbit coupling, and its ions at that structure, its Hartree–Fock orbitals and its dipole in small fields, in PySCF (9 atoms): 539 s on 4 vCPUs (AMD EPYC).", "ωB97X-D3(BJ) single points of a neutral and its cation, with the neutral's Hartree–Fock orbitals and G0W0 levels, in PySCF (9 atoms): 31 s on 4 vCPUs (AMD EPYC)."]}